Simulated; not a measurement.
{"formula": "Ag3(NO3)2(N3)", "space_group": "Cmc2_1", "property": "spin–orbit splittings at the band edges", "method": {"name": "r²SCAN with spin–orbit coupling", "program": "dft", "known_error": "In our tests on 11 semiconductors with no atom heavier than tellurium, r²SCAN's split-off energies were typically 5% under the measured ones (in Carrier and Wei, arXiv:cond-mat/0403409), while its gaps are usually too narrow, and its spin splittings have had only one test against measurement (Sakano et al., arXiv:1205.3005)."}, "notes": ["The bands, and so the gap, were made self-consistent with spin–orbit coupling, with no atom moved.", "Coordinates of k are in the reciprocal axes of the conventional cell.", "The remaining notes are on the crystal's structure and ground state.", "r²SCAN makes azides too stable beside N₂. So an azide can seem stable though the real one would release energy by giving off N₂.", "r²SCAN puts Cu's and Ag's filled d levels too high, so such a compound's gap is typically 0.8 to 1.5 eV too narrow, and can close."], "structure": {"cell": {"a": 13.205, "b": 5.857, "c": 9.278}, "sites": [["Ag", "4a", 0, 0.0774, 0], ["Ag", "8b", 0.1374, 0.4087, 0.4387], ["N", "4a", 0, 0.2939, 0.5876], ["N", "4a", 0, 0.3234, 0.713], ["N", "4a", 0, 0.3585, 0.8378], ["N", "8b", 0.1979, 0.1288, 0.1697], ["O", "8b", 0.1122, 0.1676, 0.2238], ["O", "8b", 0.2016, 0.0614, 0.0399], ["O", "8b", 0.2235, 0.3416, 0.7399]], "relaxed_in": "r²SCAN", "starting_structure": "a measured one from the Crystallography Open Database"}, "values": {"r²SCAN_gap_without_the_coupling_eV": 2.45, "r²SCAN_gap_with_the_coupling_eV": 2.41, "valence_top_at": "near k = (0.92, 0, 0)", "conduction_bottom_at": "near k = (0.1, 0.48, 0)", "valence_spin_splitting_meV": 4, "valence_spin_splitting_coefficient_α_eV_Å": 0.05, "conduction_spin_splitting_meV": 1}, "ground_state": {"method": "r²SCAN", "program": "dft", "energy_above_hull_meV_per_atom": 168, "magnetic_order": "none"}, "notes_on_the_results": {"notes": ["Without the coupling, neither edge is a threefold level that lies clear of the other bands, so no split-off energy is given.", "Spins at the valence edge: the band's two branches lie 4.2 meV apart. The edge lies 0.040 Å⁻¹ from the zone-boundary point k = (1, 0, 0), where time reversal makes them meet, and 1.2 meV higher than the band there. Near that point they part by 2αk, with a linear coefficient α of 0.05 eV Å across [0 0 1] and next to nothing along it. The spins turn the opposite way to k as k goes round the point, in Dresselhaus's pattern. Their component along any one axis makes up at most 67% of their squared length, with each direction of k weighted by its splitting squared. By the same measure, Rashba's pattern makes up 3%.", "Spins at the conduction edge: the band's two branches lie 1.2 meV apart. The edge lies 0.190 Å⁻¹ from the zone-boundary point k = (0.5, 0.5, 0), where time reversal makes them meet, and 23 meV lower than the band there. That is more than the splitting, so the edge has been moved by something else, and no linear coefficient describes it."]}, "run_times": {"this_property": ["r²SCAN+SOC single point with band energies (28 atoms, 45 k-points, with a search for the band edges over many further k-points): 95 s on 16 vCPUs (AMD EPYC)."]}}